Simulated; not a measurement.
{"formula": "BiScS3", "space_group": "P2_1/m", "property": "surface energy and band edges", "of": {"face": "(1 0 -1)", "termination": "S, with ScS at 0.44 Å beneath it as cut"}, "method": {"name": "r²SCAN+rVV10 on a slab, with HSE06 for the band edges that are marked so", "program": "dft", "known_error": "In our tests on ten faces, ionisation energies were on average 0.4 eV off in HSE06 and 0.8 in r²SCAN, and up to 1.1 and 1.7 too low (MgO), and seven faces' affinities 0.3 and 0.4 eV off on average, and up to 0.9 and 1.2; the surface energy is untested."}, "notes": ["The cut breaks 4.8 Sc–S (2.53 Å) bonds per nm², for the two new faces together.", "The slab is bare and stoichiometric. A learned potential (PET-OMat) chose its cut and starting positions, from which r²SCAN+rVV10 relaxed it, with its middle held. A reconstruction may have been missed.", "The remaining notes are on the crystal's structure and ground state.", "Without spin–orbit coupling, the gap in r²SCAN+rVV10 of a compound of Pb, Bi or Po can be far wider than the real one, as it is in PbTe and Bi₂Te₃.", "With spin–orbit coupling a gap in r²SCAN+rVV10 is usually too narrow, so it needn't be nearer the real one than the gap without."], "values": {"surface_energy_J_per_m2": 0.45, "ionisation_energy_eV": 6.01, "electron_affinity_eV": 4.67, "ionisation_energy_hse06_eV": 6.23, "electron_affinity_hse06_eV": 4.42, "gap_at_face_eV": 1.34, "tensile_surface_stress_averaged_over_directions_N_per_m": 0.5, "outer_atoms_move_out_from_slab_middle_A": {"S": 0.05}}, "structure": {"cell": {"a": 6.365, "b": 3.831, "c": 10.6, "beta": 103.85}, "sites": [["Bi", "2e", 0.1316, 0.25, 0.1599], ["Sc", "2e", 0.2622, 0.25, 0.5174], ["S", "2e", 0.5184, 0.25, 0.3557], ["S", "2e", 0.7262, 0.25, 0.9698], ["S", "2e", 0.9536, 0.25, 0.6301]], "relaxed_in": "r²SCAN+rVV10", "starting_structure": "a calculated one from the Alexandria database", "slab": {"atoms": 40, "thickness_A": 23.9, "surface_cell": {"a": 3.83, "b": 10.98, "gamma": 90.0}}}, "ground_state": {"method": "r²SCAN+rVV10", "program": "dft", "energy_above_hull_meV_per_atom": 50, "magnetic_order": "none"}, "notes_on_the_results": {"notes": ["The values leave out spin–orbit coupling, which takes the crystal's gap from 1.34 to 1.05 eV, and can move both band edges."]}, "run_times": {"this_property": ["The learned potential PET-OMat, first guess at the structure, which DFT may not use (10 atoms): 11 s on 4 vCPUs (AMD EPYC).", "The learned potential PET-OMat, screening and relaxations of candidate slabs, 3 runs (at most 128 atoms): from 37 s (1 face) to 2.8 min (13 faces) on 16 vCPUs (AMD EPYC), summing to 4.3 min.", "r²SCAN+rVV10 relaxation in a fixed cell, 8 runs (cell with vacuum): from 15 s (20 atoms, 15 k-points, 7 steps) to 45 s (50 atoms, 10 k-points, 7 steps) on 16 vCPUs (AMD EPYC), summing to 4.0 min.", "r²SCAN+rVV10 single point, 9 runs (cell with vacuum): from 11 s (30 atoms, 8 k-points) to 37 s (50 atoms, 12 k-points) on 16 vCPUs (AMD EPYC), summing to 3.1 min.", "r²SCAN+rVV10 single point, 6 runs: from 13 s (10 atoms, 60 k-points) to 24 s (20 atoms, 8 k-points, cell with vacuum) on 4 vCPUs (AMD EPYC), summing to 1.7 min.", "r²SCAN+rVV10 single point with band energies, 4 runs (cell with vacuum): from 22 s (30 atoms, 24 k-points, bands at 26 k-points) to 1.8 min (50 atoms, 12 k-points, bands at 21 k-points) on 16 vCPUs (AMD EPYC), summing to 3.9 min.", "r²SCAN+rVV10 single point with band energies, 2 runs (10 atoms, bands at 1 k-point): 13 s (32 k-points) and 16 s (60 k-points) on 4 vCPUs (AMD EPYC).", "HSE06 single point with band energies (10 atoms, 60 k-points, bands at 1 k-point): 20 s on 16 vCPUs (AMD EPYC).", "HSE06 single point, 4 runs (cell with vacuum): from 2.8 min (20 atoms, 8 k-points) to 18 min (30 atoms, 8 k-points) on 16 vCPUs (AMD EPYC), summing to 37 min.", "Together these used 14 vCPU-hours.", "These runs were for 4 cuts of its faces together."]}}